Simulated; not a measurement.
{"material": "amorphous B₅₈Ca₃₇Al₅ oxynitride with 44% N", "nominal_atomic_percent": {"Al": 2.41, "B": 27.91, "Ca": 17.81, "N": 22.82, "O": 29.05}, "how_its_cells_were_made": "The learned potential PET-MAD-S 1.6 cooled 6 melts of about 101 atoms (starting temperature 2700 to 3100 K) at 75 to 85 K/ps, with its pressure corrected to DFT's, to 45% of their starting temperature, and then to 300 K in a few ps. VASP, in r²SCAN+rVV10 without spin, then relaxed each glass's atoms and volume at 0 K. Springs kept the hot anions from pairing. So fast a quench leaves more disorder than a real glass has, and the composition may really crystallise or unmix.", "caution": "Some of these results are doubtful; see the notes after them.", "cell": "Number 6 of 6. One cell's values scatter about the glass's.", "atoms_in_the_cell": {"Al": 3, "B": 28, "Ca": 17, "N": 23, "O": 29}, "structure": {"method": "A learned potential's quench, last relaxed in r²SCAN+rVV10 by our DFT code.", "cubic_cell_side_angstrom": 10.551, "positions_angstrom": {"Al": [[7.63, 0.16, 8.3], [8.23, 4.67, 4.67], [5.77, 6.08, 0.18]], "B": [[4.78, 8.49, 0.96], [1.66, 7.55, 4.74], [9.14, 8.59, 9.83], [3.4, 5.33, 0.69], [7.26, 8.27, 10.22], [1.95, 9.58, 5.99], [9.74, 3.03, 6.26], [1.9, 7.84, 7.64], [0.29, 3.97, 10.28], [9.9, 0.07, 2.01], [6.93, 0.24, 3.25], [7.39, 9.97, 5.53], [9.07, 2.21, 0.68], [9.37, 2.55, 8.78], [2.77, 1.41, 1.97], [5.68, 8.52, 5.69], [3.03, 10.39, 10.45], [5.44, 1.61, 9.19], [7.65, 6.47, 6.95], [4.76, 2.33, 6.9], [0.98, 3.6, 7.97], [3.6, 7.83, 6.0], [5.46, 6.41, 6.55], [2.45, 3.83, 2.32], [0.19, 8.45, 3.18], [5.62, 3.22, 4.81], [7.91, 1.91, 5.08], [8.09, 6.27, 9.24]], "Ca": [[3.13, 2.53, 9.92], [6.97, 3.88, 7.86], [0.81, 6.93, 10.49], [10.02, 10.3, 5.3], [4.59, 9.1, 8.61], [4.17, 6.05, 3.52], [2.16, 2.47, 5.09], [8.39, 4.9, 1.11], [7.11, 7.52, 2.92], [0.5, 0.5, 9.73], [5.7, 3.17, 1.93], [0.48, 5.58, 3.08], [10.38, 6.26, 6.47], [3.14, 5.3, 7.99], [7.0, 0.5, 0.64], [4.56, 0.26, 4.53], [2.52, 9.31, 2.34]], "N": [[2.69, 8.62, 5.12], [4.7, 2.31, 5.58], [4.89, 2.52, 8.21], [8.18, 1.81, 8.66], [2.31, 0.72, 0.81], [2.72, 5.17, 1.82], [10.35, 9.81, 2.96], [4.9, 7.29, 5.48], [7.09, 3.16, 4.97], [8.58, 6.11, 7.93], [4.14, 5.5, 10.16], [0.27, 7.92, 4.54], [1.36, 4.0, 9.31], [3.77, 9.23, 0.31], [7.39, 0.53, 4.64], [9.84, 2.9, 10.15], [8.48, 7.28, 10.24], [10.2, 3.04, 7.67], [9.21, 1.9, 5.61], [9.53, 0.91, 1.06], [7.95, 9.41, 9.63], [5.98, 7.96, 0.17], [3.28, 7.59, 7.35]], "O": [[5.93, 1.04, 2.76], [1.85, 3.77, 6.92], [5.16, 5.16, 6.85], [1.17, 6.88, 8.24], [5.01, 4.03, 3.93], [10.43, 8.91, 9.86], [1.55, 3.57, 3.26], [7.37, 9.74, 2.52], [1.28, 9.0, 7.11], [2.9, 0.91, 3.21], [1.73, 0.31, 5.72], [9.76, 4.26, 5.56], [7.76, 6.1, 5.63], [5.33, 1.97, 10.49], [6.44, 7.12, 7.31], [0.78, 7.73, 2.13], [2.84, 0.16, 9.12], [8.71, 5.48, 3.21], [7.92, 2.71, 1.21], [7.08, 5.39, 9.69], [8.01, 9.93, 6.75], [4.67, 8.07, 2.28], [5.16, 9.58, 6.33], [3.19, 2.78, 1.73], [6.88, 8.73, 5.01], [0.08, 4.93, 0.71], [6.2, 5.53, 1.78], [2.09, 6.27, 4.69], [5.93, 0.35, 8.85]]}}, "density": {"method": "The volume that VASP's r²SCAN+rVV10 gave after the learned potential's quench.", "known_error": "It was 4% from the measured density (root mean square) in 45 oxide glasses and dense films.", "g_per_cm3": 2.62}, "thermal_conductivity": {"method": "Calculated by the harmonic theory of Allen and Feldman, in r²SCAN+rVV10 without spin, by our plane-wave PAW DFT code. That relaxed the cell's atoms again at its volume, to 0.003 eV/Å, and found its force constants by perturbation theory, at 500 eV and Γ. They were interpolated to 4×4×4 wavevectors, with the long-ranged forces of the Born charges. A mode's diffusivity sums its couplings to the others by the heat flux, and we gave that sum's delta function a Gaussian's standard deviation of 1.6 meV, which is four spacings of the lower half of the modes. The modes have Bose–Einstein statistics, and the structure is frozen at every temperature. Anharmonicity, the long free paths of sound waves, any electrons' heat and a film's interfaces are left out.", "known_error": "It usually reads low, and it failed its check on films. For about 55 bulk oxide glasses at room temperature, it gave a median 0.8 of the measured value, and 0.65 to 1.1 for eight in ten. About a quarter of those were measured as diffusivities, which we multiplied by our own heat capacities. For 19 oxide and nitride films the median was 0.8 too, but that range was 0.5 to 1.6, and it predicted the changes between one laboratory's films no better than assuming none. In–Zn and In–Ga–Zn oxides read 0.45 to 0.75, and no oxide of Hf or Zr could be checked. Other temperatures are nearly unchecked, and the cold values can be much lower still, as Si₃N₄'s was at 100 K.", "at_300_k_w_per_m_k": 0.785, "along_x_y_and_z_at_300_k_w_per_m_k": [0.728, 0.825, 0.803], "by_temperature_w_per_m_k": {"100 K": 0.453, "150 K": 0.599, "200 K": 0.686, "250 K": 0.744, "300 K": 0.785, "400 K": 0.842, "500 K": 0.88, "600 K": 0.906}}, "dielectric_response": {"method": "Perturbation theory in r²SCAN+rVV10 by our DFT code, on a shifted 2×2×2 mesh, with the ions' part from the harmonic modes at Γ. One soft mode can dominate that part in a cell.", "known_error": "These weren't themselves checked against measurements. In 356 oxide cells both constants were a median 2% above those of a method in VASP, whose static constant erred by about 25% against measured oxides. That one was 1.6 to 1.8 times too high for five of nine films with much La or Zr, and only 0.4 to 0.6 of the four highest measured constants, those of Nb₂O₅, SrTa₂O₆, LaLuO₃ and a bismuth borate.", "electronic_dielectric_constant": 3.25, "static_dielectric_constant": 10.7, "mean_born_charges_e": {"Al": 2.6, "B": 1.95, "Ca": 2.41, "N": -2.13, "O": -1.87}}, "notes_on_the_results": {"caution": ["In this cell, as last relaxed in r²SCAN+rVV10 by our DFT code, boron has only two neighbours within 2 Å at 3 of 28 sites. The learned potential's fast quench often leaves such atoms, which a real glass needn't have. In r²SCAN+rVV10, cells with them typically have a harmonic mode at 1,800 to 2,100 cm⁻¹, which cells without them lack."]}, "run_times": ["r²SCAN+rVV10 relaxation, perturbation theory with a field and Allen–Feldman sums in our DFT code (100 atoms): 393 s on 16 vCPUs (AMD EPYC)."]}